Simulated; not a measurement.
{"material": "amorphous SiO₂/largely crystalline HfO₂ with an oxide layer of 50% Ag and 50% Dy", "family": "dipole layers between amorphous silica and largely crystalline hafnia", "design": {"dopant": "Ag", "codopant": "Dy", "share": 50}, "added_cations_1e14_per_cm2": {"Ag": 3.63, "Dy": 3.63}, "method": "Learned potentials made this structure. NEP89 quenched the two films, and PET-MAD relaxed them, and then, with every mass set to 25 u, melted the middle of the stack at 5000 K, held it at 3200 K for 4.5 ps, cooled it to 1400 K in 9 ps and then to 100 K, and relaxed it. r²SCAN in our DFT code at 500 eV (PAW, Γ point, dipole correction) then relaxed it for up to 12 steps, towards 0.12 eV/Å. Atoms tagged 0 stayed where the potentials put them, and those tagged 2 moved as one body. The undoped stacks' and crystalline oxides' values were calculated beforehand in our DFT code, with the same PAW files. A threshold shift is the vacuum step of a blank, which is the same stack with a layer of HfO₂, less this stack's. The learned potential is poor for open 4f shells, so it melted Y in place of Dy, and only the DFT relaxation tells the two apart. There Dy is trivalent, with its 4f electrons held in the core, so their levels are left out of the gap.", "check_against_measurements": "This method missed its check: for six elements, differences between mean shifts were 0.32 V off, where 0.25 was allowed and predicting no change gives 0.44. That supports a large change's direction, and not its size. The other quantities are unchecked. No measured shift was compared for Ag. Measured with Dy alone, in other stacks: about −0.25 V from a 1 nm cap, of which an unknown share reached the interface (Van Elshocht et al., Journal of Vacuum Science and Technology B 27, 209, 2009).", "limits": "There is no silicon channel, gate metal or fixed charge, and the layer was put at the interface by hand. The potentials have no explicit long-range electrostatics. PET-MAD's energies favour large dipoles more than r²SCAN's do, so it probably exaggerates differences between layers. The slab's free faces can set its gap. The melt's height is fixed by an assumed volume for each oxide, which the added thickness mostly repeats.", "note": "This is one small glass. Its step scatters from glass to glass by 0.6 to 1.2 V, depending on the layer, so only the mean of many is a prediction. A state's shares are as our DFT code divides it among the atoms, and another division would give other shares.", "caution": "Some of these results are doubtful; see the notes after them.", "zero_of_the_shifts": "The blank only adds HfO₂ to HfO₂, which should shift nothing, yet its vacuum step lies 0.26 ± 0.05 V from that of the stack with no layer, for an unknown cause. So the zero of these shifts is unsure by about that much, and those from the blank were mostly more negative than the measured ones.", "threshold_shift_of_all_cells_V": {"mean": -0.834, "standard_error": 0.084, "cells": 120, "mean_from_the_stack_with_no_layer": -0.566}, "r2SCAN": {"vacuum_step_hafnia_less_silica_eV": -0.872, "slab_gap_eV": 2.528, "highest_filled_state_shares": {"O": 0.39, "Si": 0.01, "Hf": 0.01, "Dy": 0.0, "Ag": 0.59}, "lowest_empty_state_shares": {"O": 0.4, "Si": 0.08, "Hf": 0.01, "Dy": 0.02, "Ag": 0.5}, "threshold_shift_V": -0.135, "largest_force_left_eV_per_angstrom": 0.049, "dopants": {"Ag": {"effective_coordination_number": 2.33, "oxygen_bond_angstrom": 2.226, "share_of_its_oxygens_on_Si": 0.88, "share_of_its_oxygens_on_Hf": 0.25}, "Dy": {"effective_coordination_number": 5.55, "oxygen_bond_angstrom": 2.303, "share_of_its_oxygens_on_Si": 0.48, "share_of_its_oxygens_on_Hf": 0.67}}, "Si_O_Si_bridges": 39, "oxygens_on_one_Si": 17, "O_O_bonds": 0}, "structure_from_the_learned_potentials": {"cell_angstrom": [10.5, 10.5, 29.0], "elements": "O Si O Si O O O O O O Si O Si O O O O Si O Si O O O Si O O Si O O O O Si Si Si O O Si O Si O O O O O O O Si Si Si O Si O Si Si O Si O O O O Si O Si Si O O O O O O Si O O Hf O O Hf Hf Hf Hf O Hf O O Hf O Hf Hf Hf Hf O Hf O O O Hf O O Hf Hf O O O O O O O O O O O Hf Hf O O O O O Hf O Hf Hf O Hf Hf O O O Hf O O O O O O O Hf O O O O O O O O O Dy Ag O Ag Ag Ag O Dy O O Dy O O Dy", "tags": "0111001110100100101001000110011000001110001100011101000001111011111110112112122221121222211112211221122221221212112122212112111222211211111212111111111111111111", "positions_angstrom": [[3.092, 1.121, 7.586], [1.667, 5.658, 11.187], [5.478, 5.8, 9.43], [6.17, 8.527, 10.746], [2.183, 6.984, 5.795], [3.866, 6.94, 7.835], [0.568, 4.401, 8.827], [0.331, 6.367, 10.546], [1.627, 2.098, 9.665], [9.058, 6.115, 8.504], [3.254, 9.329, 10.451], [5.565, 9.463, 7.428], [1.804, 0.98, 8.551], [1.319, 4.072, 11.308], [3.583, 2.873, 5.772], [0.832, 9.074, 6.433], [7.723, 4.54, 10.141], [8.568, 6.41, 6.994], [2.307, 10.091, 9.422], [7.041, 9.083, 7.989], [3.903, 4.361, 8.069], [2.065, 6.374, 12.536], [1.005, 6.893, 8.106], [4.42, 4.039, 6.555], [9.868, 6.897, 6.104], [6.909, 7.058, 11.054], [6.644, 10.156, 15.985], [9.535, 0.22, 5.425], [8.294, 2.97, 8.055], [8.13, 0.088, 15.442], [4.635, 8.626, 10.04], [8.001, 0.454, 5.958], [0.483, 0.132, 6.16], [3.167, 1.306, 5.981], [6.786, 10.088, 5.22], [8.024, 4.979, 6.371], [5.6, 4.975, 13.464], [10.384, 2.441, 18.951], [9.476, 5.04, 16.514], [7.524, 7.674, 7.235], [7.779, 2.079, 5.779], [0.487, 0.898, 7.607], [7.121, 9.092, 9.583], [9.207, 4.968, 18.145], [7.997, 10.326, 7.487], [5.934, 3.531, 6.761], [3.774, 6.914, 6.191], [8.134, 2.98, 9.7], [0.628, 3.311, 10.042], [2.916, 9.182, 11.948], [7.532, 3.424, 6.703], [5.796, 4.872, 11.845], [3.947, 5.738, 8.942], [5.308, 9.598, 5.831], [4.627, 8.132, 5.479], [0.841, 7.464, 6.582], [4.285, 0.281, 5.413], [9.653, 2.773, 10.316], [6.049, 9.259, 12.151], [10.035, 7.962, 13.996], [9.835, 7.837, 15.589], [4.343, 5.45, 5.727], [0.071, 5.94, 8.999], [6.533, 5.507, 10.594], [7.164, 1.893, 10.31], [4.001, 4.903, 13.582], [1.697, 4.842, 14.592], [2.894, 5.873, 10.129], [10.424, 6.401, 16.272], [1.712, 0.873, 5.348], [2.738, 5.844, 13.943], [3.282, 10.235, 14.494], [3.745, 3.073, 21.773], [6.721, 10.103, 19.444], [8.309, 7.828, 16.039], [8.946, 8.319, 23.728], [4.308, 6.938, 19.767], [10.243, 3.068, 23.356], [2.331, 8.321, 22.255], [4.995, 3.069, 23.358], [6.466, 10.069, 21.966], [4.061, 4.581, 17.735], [7.995, 5.153, 15.855], [8.995, 6.568, 21.77], [3.316, 10.136, 19.54], [8.945, 1.321, 23.728], [10.242, 6.568, 23.356], [10.244, 10.068, 23.357], [7.58, 1.318, 22.252], [3.498, 0.806, 16.083], [3.39, 10.001, 17.561], [6.644, 6.729, 16.097], [5.613, 0.923, 15.71], [8.995, 10.067, 21.771], [3.697, 8.321, 23.731], [5.334, 2.834, 19.93], [3.655, 2.842, 18.809], [3.696, 4.825, 23.732], [2.33, 4.822, 22.256], [8.31, 6.476, 19.35], [3.427, 6.57, 18.014], [0.887, 4.819, 23.778], [3.696, 1.322, 23.73], [8.946, 4.82, 23.729], [1.218, 6.57, 21.967], [10.178, 3.699, 15.996], [8.996, 3.069, 21.77], [6.139, 8.318, 23.776], [8.857, 10.377, 18.764], [6.468, 3.068, 21.967], [1.064, 9.831, 18.852], [4.994, 10.068, 23.357], [1.722, 3.128, 19.449], [6.594, 9.959, 17.569], [6.138, 1.318, 23.779], [6.8, 6.772, 18.149], [1.217, 3.069, 21.969], [1.217, 10.071, 21.968], [7.581, 4.818, 22.252], [1.934, 4.257, 17.632], [2.33, 1.32, 22.256], [9.979, 9.37, 19.912], [7.844, 8.415, 20.177], [7.58, 8.319, 22.253], [1.657, 3.395, 15.895], [2.613, 8.201, 20.071], [3.162, 7.176, 14.715], [3.745, 10.07, 21.772], [4.994, 6.568, 23.356], [6.466, 6.568, 21.965], [3.746, 6.572, 21.772], [7.726, 4.719, 20.168], [7.365, 1.588, 20.121], [0.888, 8.319, 23.78], [5.959, 8.771, 15.393], [2.281, 1.273, 20.22], [8.495, 3.04, 19.01], [5.134, 8.749, 19.682], [2.117, 4.834, 20.241], [0.888, 1.318, 23.78], [5.021, 0.821, 19.71], [6.138, 4.818, 23.778], [6.114, 6.426, 14.012], [1.442, 1.381, 16.11], [8.308, 2.244, 17.223], [10.117, 7.532, 19.097], [1.486, 7.834, 17.867], [1.376, 9.175, 13.836], [6.216, 3.276, 18.26], [7.694, 10.284, 13.279], [8.385, 7.417, 12.788], [6.79, 2.389, 12.287], [4.867, 4.991, 19.634], [6.551, 3.067, 16.081], [6.321, 3.622, 13.983], [0.225, 8.971, 16.358], [4.476, 8.615, 13.769], [3.709, 2.901, 16.113], [5.377, 5.098, 16.344], [9.898, 0.667, 16.953]]}, "structure_after_r2SCAN": {"cell_angstrom": [10.5, 10.5, 29.0], "elements": "O Si O Si O O O O O O Si O Si O O O O Si O Si O O O Si O O Si O O O O Si Si Si O O Si O Si O O O O O O O Si Si Si O Si O Si Si O Si O O O O Si O Si Si O O O O O O Si O O Hf O O Hf Hf Hf Hf O Hf O O Hf O Hf Hf Hf Hf O Hf O O O Hf O O Hf Hf O O O O O O O O O O O Hf Hf O O O O O Hf O Hf Hf O Hf Hf O O O Hf O O O O O O O Hf O O O O O O O O O Dy Ag O Ag Ag Ag O Dy O O Dy O O Dy", "tags": "0111001110100100101001000110011000001110001100011101000001111011111110112112122221121222211112211221122221221212112122212112111222211211111212111111111111111111", "positions_angstrom": [[3.092, 1.121, 7.586], [1.656, 5.633, 11.204], [5.456, 5.768, 9.477], [6.11, 8.533, 10.802], [2.183, 6.984, 5.795], [3.866, 6.94, 7.835], [0.561, 4.397, 8.812], [0.339, 6.35, 10.541], [1.611, 2.1, 9.653], [9.058, 6.115, 8.504], [3.197, 9.356, 10.475], [5.565, 9.463, 7.428], [1.804, 0.98, 8.551], [1.305, 4.047, 11.297], [3.583, 2.873, 5.772], [0.832, 9.074, 6.433], [7.704, 4.578, 10.173], [8.568, 6.41, 6.994], [2.281, 10.092, 9.404], [7.041, 9.083, 7.989], [3.903, 4.361, 8.069], [1.947, 6.29, 12.608], [1.005, 6.893, 8.106], [4.42, 4.039, 6.555], [9.868, 6.897, 6.104], [6.798, 7.063, 11.132], [6.133, 10.193, 16.277], [9.535, 0.22, 5.425], [8.294, 2.97, 8.055], [7.64, 0.131, 15.801], [4.568, 8.62, 10.097], [8.001, 0.454, 5.958], [0.483, 0.132, 6.16], [3.167, 1.306, 5.981], [6.786, 10.088, 5.22], [8.024, 4.979, 6.371], [5.464, 4.888, 13.533], [9.813, 2.407, 19.235], [8.97, 5.068, 16.856], [7.524, 7.674, 7.235], [7.779, 2.079, 5.779], [0.487, 0.898, 7.607], [7.051, 9.063, 9.594], [8.719, 4.96, 18.489], [7.997, 10.326, 7.487], [5.934, 3.531, 6.761], [3.774, 6.914, 6.191], [8.101, 3.017, 9.715], [0.606, 3.307, 10.03], [2.815, 9.304, 11.965], [7.532, 3.424, 6.703], [5.794, 4.824, 11.93], [3.947, 5.738, 8.942], [5.308, 9.598, 5.831], [4.627, 8.132, 5.479], [0.841, 7.464, 6.582], [4.285, 0.281, 5.413], [9.624, 2.791, 10.313], [5.939, 9.282, 12.207], [9.78, 7.97, 14.301], [9.393, 7.872, 15.865], [4.343, 5.45, 5.727], [0.072, 5.938, 8.999], [6.491, 5.506, 10.669], [7.104, 1.964, 10.338], [3.853, 4.833, 13.606], [1.612, 4.96, 14.882], [2.899, 5.866, 10.154], [9.904, 6.454, 16.656], [1.712, 0.873, 5.348], [2.646, 5.832, 14.03], [2.849, 10.338, 14.71], [3.119, 3.076, 22.093], [6.096, 10.089, 19.728], [7.817, 7.827, 16.069], [8.319, 8.322, 24.048], [3.637, 6.936, 20.087], [9.616, 3.071, 23.676], [1.705, 8.324, 22.575], [4.368, 3.072, 23.677], [5.84, 10.072, 22.286], [3.565, 4.601, 18.007], [7.487, 5.139, 16.212], [8.368, 6.571, 22.09], [2.702, 10.162, 19.85], [8.319, 1.324, 24.048], [9.616, 6.571, 23.676], [9.617, 10.07, 23.677], [6.953, 1.322, 22.572], [2.99, 0.864, 16.366], [2.816, 10.115, 17.876], [6.149, 6.744, 16.281], [5.117, 0.97, 16.009], [8.368, 10.07, 22.09], [3.07, 8.324, 24.051], [4.77, 2.844, 20.227], [3.095, 2.882, 19.128], [3.07, 4.828, 24.052], [1.704, 4.825, 22.576], [7.746, 6.475, 19.67], [2.826, 6.568, 18.309], [0.26, 4.822, 24.098], [3.07, 1.325, 24.05], [8.32, 4.823, 24.048], [0.591, 6.574, 22.287], [9.738, 3.816, 16.221], [8.37, 3.072, 22.089], [5.513, 8.321, 24.096], [8.243, 10.395, 19.069], [5.841, 3.071, 22.287], [0.441, 9.86, 19.188], [4.367, 10.071, 23.677], [1.162, 3.155, 19.711], [5.993, 9.915, 17.848], [5.512, 1.321, 24.098], [6.422, 6.813, 18.31], [0.59, 3.072, 22.288], [0.591, 10.074, 22.288], [6.954, 4.822, 22.572], [1.412, 4.253, 17.901], [1.703, 1.323, 22.576], [9.35, 9.41, 20.24], [7.222, 8.415, 20.492], [6.953, 8.322, 22.573], [1.196, 3.485, 16.121], [1.967, 8.21, 20.379], [3.151, 7.204, 14.676], [3.119, 10.073, 22.092], [4.367, 6.571, 23.676], [5.84, 6.571, 22.285], [3.119, 6.574, 22.092], [7.118, 4.714, 20.47], [6.767, 1.608, 20.418], [0.262, 8.322, 24.1], [5.501, 8.837, 15.571], [1.686, 1.3, 20.529], [7.924, 3.055, 19.311], [4.519, 8.719, 19.972], [1.508, 4.848, 20.546], [0.262, 1.321, 24.1], [4.427, 0.823, 20.024], [5.512, 4.82, 24.098], [5.988, 6.298, 14.16], [0.961, 1.472, 16.376], [7.776, 2.32, 17.501], [9.522, 7.556, 19.473], [0.846, 7.81, 18.261], [1.04, 9.217, 14.267], [5.608, 3.294, 18.528], [7.377, 10.182, 13.65], [7.966, 7.32, 13.266], [6.686, 2.328, 12.374], [4.319, 5.044, 19.92], [6.03, 3.122, 16.324], [6.099, 3.519, 14.13], [-0.33, 9.01, 16.736], [4.136, 8.869, 13.822], [3.25, 2.939, 16.429], [4.856, 5.148, 16.582], [9.401, 0.725, 17.32]]}, "notes_on_the_results": {"known_limit": "Where our DFT code holds a lanthanide's 4f shell in the core, it uses pslibrary's PAW files with an added f projector. That projector was set by agreement with VASP, so a repeat in VASP isn't wholly independent. "}, "run_times": ["melt and quench of 2 cells with the learned potential PET-MAD, 64 runs (160 atoms): 2,062 to 4,887 s each on 4 vCPUs (AMD EPYC, Intel Xeon).", "r²SCAN relaxation in our DFT code, 120 runs (160 atoms): 135 to 909 s each on 16 vCPUs (AMD EPYC, Intel Xeon).", "HSE06 single point in our DFT code, 3 runs (160 atoms): 547 to 818 s each on 16 vCPUs (AMD EPYC)."]}